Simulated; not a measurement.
{"formula": "CdS", "space_group": "P6_3mc", "property": "self-trapping of a carrier as a small polaron", "of": {"carrier": "electron"}, "method": {"name": "r²SCAN+rVV10 supercell at one k-point, searched from several distortions in PBEsol, with the carrier's self-interaction avoided by taking its energy from an orbital of the distorted, neutral cell and its forces from a run with a twentieth of it", "program": "VASP 6.6.1, with our DFT code for the permittivities", "known_error": "In 34 cases in oxides and halides, of which only three were free holes, it agreed with measurement on whether a carrier traps itself."}, "notes": ["A starting distortion around a single atom was calculated for Cd, and for no other element.", "The remaining notes are on the crystal's structure and ground state.", "A crystal with this formula and space group has been made, but this one began from another, predicted structure, and needn't have the same arrangement of atoms.", "The gap in r²SCAN+rVV10 is typically 20 to 30% too narrow, by our tests."], "values": {"trapping_energy_eV": 0.0}, "structure": {"cell": {"a": 4.141, "c": 13.489}, "sites": [["Cd", "2a", 0, 0, 0], ["Cd", "2b", "1/3", "2/3", 0.2502], ["S", "2a", 0, 0, 0.188], ["S", "2b", "1/3", "2/3", 0.4382]], "relaxed_in": "r²SCAN+rVV10", "starting_structure": "a calculated one from the Alexandria database"}, "ground_state": {"method": "r²SCAN+rVV10", "program": "our DFT code", "energy_above_hull_meV_per_atom": 0, "magnetic_order": "none"}, "notes_on_the_results": {"notes": ["The supercell has 56 atoms, and its images lie 11.0 Å apart. In that cell, at one mean-value k-point, away from Γ, VASP relaxed three starting distortions with PBEsol, in which none bound the electron, and then the likeliest of them with r²SCAN+rVV10. In r²SCAN+rVV10, at that k-point, the undistorted cell's lowest empty orbital is 58% on S and 42% on Cd, counting only what lies within spheres about the atoms, which would miss much of it if it is s-like.", "No self-trapped electron was found. From the likeliest starting structure it spread too far to count as localised in both functionals, even when the forces that it exerts on the atoms were artificially increased. So the trapping energy is given as 0. A large polaron, wider than the cell, isn't ruled out."]}, "run_times": {"this_property": ["Our DFT code, r²SCAN single point, 2 runs (8 atoms): 5 s (72 k-points) and 13 s (243 k-points) on 4 vCPUs (AMD EPYC).", "Our DFT code, r²SCAN single point with band energies, 2 runs (8 atoms, 72 k-points): 8 s (bands at 46 k-points) and 9 s (bands at 3 k-points) on 4 vCPUs (AMD EPYC).", "Our DFT code, r²SCAN DFPT Γ-point phonons, permittivity and Born charges with their ground state (8 atoms, 98 k-points, 300-point k-mesh for the density and further k-points of its own for the field's response): 65 s on 16 vCPUs (AMD EPYC)."]}}